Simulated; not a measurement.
{"formula": "MgZnMnSiO6", "space_group": "Cmce", "property": "effective masses", "method": {"name": "r²SCAN+U without spin–orbit coupling or phonons, as the bare bands' conductivity masses, averaged over each edge's carriers at 300 K", "program": "The DFT code and BoltzTraP2 26.3.1"}, "notes": ["A carrier's mass is the harmonic mean over directions.", "The distance to the next band is the least at one k-point, among the states within 0.1 eV of the edge.", "A density-of-states mass is that of one band with both spins which would hold as many carriers.", "The moments are held in their order, which a real crystal may have lost at 300 K. Another order, even of nearly the same energy, can halve or double a heavy mass.", "These masses can depend strongly on the U, and with the same U two codes differed by a quarter in one of our tests. Real carriers in such a crystal may hop as small polarons, which are left out.", "Coordinates of k are in the reciprocal axes of the conventional cell.", "The remaining notes are on the crystal's structure and ground state.", "In our tests on oxides, the gap in r²SCAN with a U missed measured ones by 0.5 eV on average, and was about as often too wide as too narrow.", "r²SCAN+U can choose the wrong magnetic order, or give one to a crystal that really has none."], "caution": "Some of these results are doubtful; see the notes after them.", "structure": {"cell": {"a": 5.898, "b": 8.234, "c": 17.515}, "sites": [["Mg", "8c", 0.25, 0.25, 0], ["Zn", "8e", 0.25, 0.1148, 0.25], ["Mn", "8f", 0, 0.0142, 0.5839], ["Si", "8f", 0, 0.1312, 0.8469], ["O", "8d", 0.2938, 0, 0], ["O", "8f", 0, 0.2244, 0.5767], ["O", "8f", 0, 0.2438, 0.4191], ["O", "8f", 0, 0.2585, 0.2698], ["O", "16g", 0.2302, 0.0166, 0.8445]], "relaxed_in": "r²SCAN+U (U = 1.7 eV on Mn)", "starting_structure": "a calculated one from the Materials Project"}, "values": {"electron_mass_mₑ": 2.4, "electron_masses_by_direction_mₑ": {"along a": 0.99, "along b": 6.6, "along c": 10}, "electron_density_of_states_mass_mₑ": 2.8, "effective_density_of_conduction_states_at_300_K_per_cm3": 1.2e+20, "conduction_bottom_at": "near k = (0.49, 0, 0)", "distance_to_the_next_conduction_band_of_its_spin_eV": 0.0, "distance_to_the_conduction_bottom_of_the_other_spin_eV": 1.56, "hole_mass_mₑ": 16, "hole_masses_by_direction_mₑ": {"along a": 12, "along c": 17, "along b": 20}, "hole_density_of_states_mass_mₑ": 13, "effective_density_of_valence_states_at_300_K_per_cm3": 1.2e+21, "valence_top_at": "near k = (0.69, 0, 0)", "distance_to_the_next_valence_band_of_its_spin_eV": 0.0, "distance_to_the_valence_top_of_the_other_spin_eV": 0.09}, "ground_state": {"method": "r²SCAN+U", "program": "dft", "energy_above_hull_meV_per_atom": 100, "magnetic_order": "ferromagnetic", "kind_of_order_is_decided_in_this_method": false}, "notes_on_the_results": {"notes": ["HSE06 puts the valence top at Γ, so the holes' masses may differ from these.", "The gap of these bands, 1.77 eV, is well under HSE06's, 3.13, but HSE06 can overstate the gaps of such compounds, so either may be the nearer.", "The remaining notes are on the crystal's structure and ground state.", "The magnetic order is undecided, since the lowest states are too close to rank with confidence.", "The gap depends on the order: in r²SCAN+U and on the same k-points, another state, with opposed spins and no net moment, has a gap that is 0.27 eV wider."], "on_the_method": {"known_error": "We have no test on magnets or on bands as narrow as its holes', whose masses depend strongly on the functional and the U, and whose real carriers often hop as small polarons."}}, "run_times": {"this_property": ["r²SCAN+U single point with band energies, 9 runs (40 atoms, 128 k-points, spin-polarised): from 54 s (bands at 34 k-points) to 3.4 min (bands at 160 k-points) on 16 vCPUs, summing to 14 min.", "BoltzTraP2, band interpolation and Boltzmann transport (40 atoms, 19 bands, 437 irreducible k-points): 7 s on 4 vCPUs (Intel Xeon).", "Together these used 3.8 vCPU-hours."]}}